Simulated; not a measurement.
{"formula": "Zr2Pd2Sn", "space_group": "P4/mbm", "property": "plasma frequency and Fermi velocity", "method": {"name": "r²SCAN", "program": "The DFT code and BoltzTraP2 26.3.1", "known_error": "In our tests on 28 metals, its plasma frequencies missed the measured ones by 13% in the median and were mostly too high, most of all in the magnets Fe and FeSn, at 1.7 and 2.6 times the measured."}, "notes": ["BoltzTraP2 interpolated the bands from 285 irreducible k-points. The sums over the Fermi surface are at 300 K, without spin–orbit coupling. The plasma frequency is Drude's, unscreened. All electrons are taken to have one mean free path λ, which isn't calculated. Correlations that make electrons heavier are left out."], "structure": {"cell": {"a": 7.454, "c": 3.477}, "sites": [["Zr", "4g", 0.1708, 0.6708, 0], ["Pd", "4h", 0.3716, 0.8716, 0.5], ["Sn", "2b", 0, 0, 0.5]], "relaxed_in": "r²SCAN", "starting_structure": "a calculated one from the Alexandria database"}, "values": {"plasma_frequency_eV": 3.72, "rms_fermi_velocity_1e5_m_per_s": 4.41, "resistivity_times_mean_free_path_1e-16_ohm_m2": 16.8, "lowest_plasma_frequency_eV": 2.83, "highest_plasma_frequency_eV": 5.06, "resistivity_times_mean_free_path_along_best_axis_1e-16_ohm_m2": 9.93, "resistivity_times_mean_free_path_along_worst_axis_1e-16_ohm_m2": 25.5}, "ground_state": {"method": "r²SCAN", "program": "dft", "energy_above_hull_meV_per_atom": 64, "magnetic_order": "none"}, "notes_on_the_results": {"notes": ["The plasma frequency is 2.83 eV in the ab plane and 5.06 along c, with a root mean square of 3.72. On their own k-mesh, these sums have 0.53 states per eV and atom at the Fermi level.", "The resistivity times λ is 25.5 × 10⁻¹⁶ Ω m² in the ab plane and 9.93 along c, with a harmonic mean of 16.8.", "The remaining notes are on the crystal's structure and ground state.", "Another structure of this formula, one built by analogy in space group P4_2/mnm, lies 24 meV per atom below the crystal."]}, "run_times": {"this_property": ["r²SCAN single point with band energies (10 atoms, 224 k-points, bands at 54 k-points): 14 s on 4 vCPUs (AMD EPYC).", "r²SCAN single point with band energies, 4 runs (10 atoms, 224 k-points): from 8 s (bands at 120 k-points) to 14 s (bands at 320 k-points) on 16 vCPUs, summing to 42 s.", "BoltzTraP2, band interpolation and Boltzmann transport, 3 runs (10 atoms, 7 bands): from 3 s (54 irreducible k-points) to 3 s (285 irreducible k-points) on 4 vCPUs (Intel Xeon), summing to 9 s.", "Together these used 13 vCPU-minutes."]}}